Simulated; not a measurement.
{"formula": "Sr6In5Sn", "space_group": "Cmmm", "property": "optical response and colour of a metal", "method": {"name": "r²SCAN", "program": "dft", "known_error": "In our tests on 21 metals, its reflectance near 633 nm missed the measured one by 4 percentage points in the median, but by 19 to 28 in copper, TiN and AuAl₂, and in an earlier test by 38 in VN."}, "notes": ["The spectrum is that of independent particles, without local fields or spin–orbit coupling. The free electrons' damping isn't calculated, but taken as 0.1 eV. The transitions between bands are smeared by 0.1 eV, and their lifetimes, which would smooth peaks and dips, are left out.", "A reflectance is a flat surface's at normal incidence, and the colour is that of its mirror reflection in daylight. They and ε are means over polarisations. The film is free-standing and has that mean ε, and the sunlight is AM1.5G. The sphere is far smaller than the wavelength, and a value for a range is a mean over photon energy. The dip is the lowest clear local minimum from 390 to 750 nm, and its place is only rough.", "The lowest plasmon is taken as the first energy at which ε₁ rises through zero with an ε₂ under 2, or under 5 if that zero is sharp. The strongest peak of energy loss can lie far higher. Over 8 eV ε₁ often grazes zero, so the plasmon can be many eV wide, and another zero could have counted. Its energy hasn't been tested against measurement."], "values": {"unscreened_plasma_energy_of_free_electrons_eV": 4.24, "polarisation_of_plasmon_and_onset": "none, as they are those of the mean ε", "lowest_plasmon_eV": 10.37, "interband_onset_eV": null, "reflectance_percent": {"450 nm": 59, "550 nm": 51, "633 nm": 64, "650 nm": 65}, "permittivity_at_633_nm": {"ε1": -8.4, "ε2": 9.9}, "dip_in_reflectance": {"wavelength_nm": 540, "reflectance_percent": 51}, "interband_ε2": {"0.5 eV": 58, "0.75 eV": 32, "1 eV": 23, "1.25 eV": 20, "1.5 eV": 17, "2 eV": 9.2, "3 eV": 5.9, "5 eV": 4.5}, "plasmonic_quality_−ε1/ε2_at_633_nm": 0.84, "colour_CIELAB": {"L*": 79, "a*": 8, "b*": -3, "C*": 8}, "sunlight_absorbed_by_an_opaque_piece_percent": 34, "daylight_through_a_10_nm_film_percent": 39, "width_of_hyperbolic_range_eV": 0.0, "absorption_of_a_small_sphere_in_water_um2_per_um3": {"400 to 700 nm": 28, "700 to 1350 nm": 6.2}, "mean_interband_ε2_from_800_to_2500_nm": 27}, "structure": {"cell": {"a": 5.766, "b": 17.426, "c": 7.956}, "sites": [["Sr", "4k", 0, 0, 0.2557], ["Sr", "8n", 0, 0.3365, 0.2507], ["In", "2b", 0.5, 0, 0], ["In", "4i", 0, 0.1692, 0], ["In", "4j", 0, 0.177, 0.5], ["Sn", "2c", 0.5, 0, 0.5]], "relaxed_in": "r²SCAN", "starting_structure": "a calculated one from the Alexandria database"}, "ground_state": {"method": "r²SCAN", "program": "dft", "energy_above_hull_meV_per_atom": 62, "magnetic_order": "none"}, "notes_on_the_results": {"notes": ["The free electrons' plasma energy is 4.24 eV (4.3 along a, 4.2 along b and 4.2 along c). With the transitions between bands, the lowest plasmon lies at 10.37 eV, where the mean ε₁ rises through zero and ε₂, with the free electrons' part, is 0.36.", "Up to 8 eV, the mean ε₂ of the transitions between bands has a local peak of 4.9 at 5.2 eV. It is already over 1 at 0.3 eV, the lowest energy that is looked at, so no onset is given. A clear window, in which it stays under 1 just above the plasmon, is looked for only where the plasmon lies under 5 eV.", "At 633 nm, depending on the polarisation, it reflects 62% along a, 64% along b and 67% along c, a contrast of 5 points.", "Between 0.5 and 5 eV, a small sphere of it in water absorbs with its most prominent peak at 3.82 eV, where its cross-section for each volume is 95 μm² per μm³ and ε is −2.3 + 3.7i for the polarisation that absorbs most. The sphere's plasmon needs ε₁ near −3.5 and a small ε₂."]}, "run_times": {"this_property": ["r²SCAN single point with independent-particle optics (12 atoms, 144 k-points, 209 bands, k·p interpolation between the k-points): 3.7 min on 4 vCPUs (AMD EPYC)."]}}